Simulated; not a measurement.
{"formula": "SnP3", "space_group": "R-3m", "property": "Mössbauer parameters", "of": {"nucleus": "119Sn"}, "method": {"name": "r²SCAN", "program": "dft", "known_error": "In our tests its isomer shifts missed 27 measured ones by 0.12 mm/s on average, and its splittings were typically a quarter off, and too large for tin(II)."}, "notes": ["The parameters are for atoms at rest. The splitting has the sign of eQVzz, for the excited nucleus's tabulated quadrupole moment Q of −132 mb (Stone, IAEA, INDC(NDS)-0833, 2021).", "The isomer shift is against CaSnO₃ or SnO₂, from the density at the nucleus by a straight line that is fitted to measured shifts. How well it ranks similar crystals hasn't been tested.", "Spin–orbit coupling is left out, which can move the gradients at and beside Sn. In our tests it moved some heavy elements' by next to nothing, and Bi's in Bi₂Se₃ by over half."], "structure": {"cell": {"a": 7.401, "c": 10.768}, "sites": [["Sn", "6c", 0, 0, 0.2456], ["P", "18h", 0.1532, 0.8468, 0.5481]], "relaxed_in": "r²SCAN", "starting_structure": "a measured one from the Crystallography Open Database"}, "values": {"sites": {"Sn": {"isomer_shift_mm_per_s": 2.59, "quadrupole_splitting_mm_per_s": 0.05, "Vzz_1e21_V_per_m2": -0.6, "asymmetry": 0, "Vzz_axis": "along c"}}}, "ground_state": {"method": "r²SCAN", "program": "dft", "energy_above_hull_meV_per_atom": 4, "magnetic_order": "none"}, "notes_on_the_results": {"notes": ["By Löwdin's projections, Sn's valence shell holds 1.58 s and 2.13 p electrons, of which the p orbital along the axis of Vzz holds 0.73 electrons, and the two across it 0.70 each on average. These counts move charge from anions to cations, so they compare only between sites with like neighbours, and to about 0.03 electron. So small an imbalance says little about the gradient. In a few test crystals an s electron was worth about +3.6 mm/s of shift, and a p electron −0.4."]}, "run_times": {"this_property": ["r²SCAN single point with electric field gradients, 2 runs (8 atoms): 3 s (1,372 k-points) and 8 s (2,916 k-points) on 16 vCPUs (AMD EPYC).", "r²SCAN single point (8 atoms, 9×9×9 k-mesh): 12 s on 4 vCPUs (AMD EPYC).", "Together these used 3.7 vCPU-minutes."]}}